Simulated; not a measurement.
{"material": "amorphous Ta₀.₈Nd₀.₂O₂.₃ on 4H-SiC", "family": "amorphous insulators on GaN and silicon carbide", "design": {"channel": "4H-SiC", "host": "Ta", "guest": "Nd", "share": 0.2, "nitrogen": 0}, "what": "one periodic stack of amorphous Ta₀.₈Nd₀.₂O₂.₃ and 4H-SiC(0001), with two interfaces", "formula": "Nd6Ta24C120H24O81Si120", "method": "Quenched from the melt with the learned potential PET-MAD, and partly relaxed in r²SCAN (our DFT code) with the channel's inner planes held. The barriers use this stack's line-up, HSE06 edges for the channel, and dielectric-dependent PBE0 edges for the vibrating glass. The channel is two mirrored halves, whose backs are capped with hydrogen and face each other across a gap.", "check_against_measurements": {"summary": "Barriers for holes were compared with 18 photoemission values from three groups, mostly of simple oxides on GaN. A change of insulator within one group's values was 0.63 eV off, against 1.03 eV for predicting no change, but among the metal oxides alone it was hardly better than predicting no change. Barriers for electrons failed the same check (1.6 eV off, no better than no change), and oxynitrides, the interface's own dipole and the other properties are unchecked.", "properties": {"barrier for holes": {"bar": "missed, with an error in a change of 0.63 eV, where 0.5 was allowed and predicting no change gives 1.03", "least_change_taken_as_resolved": "0.65 eV"}}, "failed": {"barrier for electrons": "an error in a change of 1.63 eV, against a bar of 0.50 and 1.60 for predicting no change"}}, "known_limit": "Against 12 measured cases on GaN and SiC, ten of this method's conduction edges were within about 0.8 eV, as often high as low. MgO's was about 3 eV too low, and that of an oxide of Al and Ti 1.5 eV too high. So a change in the barrier for electrons between insulators was no better than predicting none. Where our DFT code holds a lanthanide's 4f shell in the core, it uses pslibrary's PAW files with an added f projector. That projector was set by agreement with VASP, so a repeat in VASP isn't wholly independent.", "caveats": ["The learned potential treated Nd as La. DFT has Nd with its 4f shell in the core, so the edges leave out any 4f levels.", "By our own rule, a cell is partly crystallised if its cations' strongest Bragg peak is over half a perfect crystal's. Glassy ones have 0.15 to 0.4 of it, and some lie between.", "The hybrid's gaps of these glasses can miss those of real films by about 2 eV either way. Silica's is 9.9 eV against a measured 8.9 (Afanas'ev and Stesmans, 2000), and MgO's barriers on GaN are 2.3 eV for holes and 0.1 for electrons, against a measured 1.2 and 2.8 (Supardan and colleagues, 2019)."], "quench_ps": 14.4, "partly_crystallised": false, "strongest_bragg_peak_of_the_cations": 0.21, "barriers_ev": {"electrons": 0.154, "holes": 2.344}, "r2scan_gap_at_one_k_point_ev": 2.282, "largest_force_left_ev_angstrom": 0.227, "structure_from_learned_potential": {"lattice_angstrom": [[9.228, 5.328, 0.0], [-9.228, 5.328, 0.0], [0.0, 0.0, 47.223]], "sites_fractional": [["Si", 0.998, 0.4994, 0.5804], ["Si", 0.1663, 0.8348, 0.5798], ["Si", 0.9988, 0.999, 0.5794], ["Si", 0.1625, 0.3327, 0.578], ["Si", 0.3322, 0.6702, 0.5789], ["Si", 0.332, 0.167, 0.5805], ["Si", 0.4972, 0.5004, 0.5819], ["Si", 0.6657, 0.8392, 0.582], ["Si", 0.4983, 0.9996, 0.5809], ["Si", 0.6714, 0.3374, 0.5817], ["Si", 0.8407, 0.6735, 0.582], ["Si", 0.8291, 0.1656, 0.5805], ["C", 0.1642, 0.667, 0.5668], ["C", 0.3333, 0.0019, 0.5674], ["C", 0.1667, 0.1674, 0.5665], ["C", 0.3326, 0.5013, 0.5671], ["C", 0.5001, 0.8351, 0.5665], ["C", 0.5008, 0.3353, 0.5686], ["C", 0.6667, 0.6687, 0.5701], ["C", 0.8323, 0.0011, 0.5671], ["C", 0.6641, 0.1675, 0.5672], ["C", 0.8341, 0.504, 0.5673], ["C", 0.0019, 0.8353, 0.566], ["C", 0.9963, 0.3321, 0.5667], ["Si", 0.1657, 0.6666, 0.5269], ["Si", 0.3335, 0.0005, 0.5272], ["Si", 0.1667, 0.1664, 0.5267], ["Si", 0.3337, 0.5004, 0.5269], ["Si", 0.5005, 0.834, 0.527], ["Si", 0.5005, 0.3338, 0.5277], ["Si", 0.6667, 0.667, 0.5282], ["Si", 0.8327, 0.0, 0.5272], ["Si", 0.666, 0.1668, 0.5274], ["Si", 0.8334, 0.501, 0.5275], ["Si", 0.0002, 0.8332, 0.5267], ["Si", 0.9987, 0.3328, 0.5268], ["C", 0.1667, 0.5, 0.5138], ["C", 0.3333, 0.8333, 0.5138], ["C", 0.1667, 1.0, 0.5138], ["C", 0.3333, 0.3333, 0.5138], ["C", 0.5, 0.6667, 0.5138], ["C", 0.5, 0.1667, 0.5138], ["C", 0.6667, 0.5, 0.5138], ["C", 0.8333, 0.8333, 0.5138], ["C", 0.6667, 1.0, 0.5138], ["C", 0.8333, 0.3333, 0.5138], ["C", 0.0, 0.6667, 0.5138], ["C", 0.0, 0.1667, 0.5138], ["Si", 0.1667, 0.5, 0.4737], ["Si", 0.3333, 0.8333, 0.4737], ["Si", 0.1667, 1.0, 0.4737], ["Si", 0.3333, 0.3333, 0.4737], ["Si", 0.5, 0.6667, 0.4737], ["Si", 0.5, 0.1667, 0.4737], ["Si", 0.6667, 0.5, 0.4737], ["Si", 0.8333, 0.8333, 0.4737], ["Si", 0.6667, 1.0, 0.4737], ["Si", 0.8333, 0.3333, 0.4737], ["Si", 0.0, 0.6667, 0.4737], ["Si", 0.0, 0.1667, 0.4737], ["C", 0.1667, 0.6667, 0.4603], ["C", 0.3333, 0.0, 0.4603], ["C", 0.1667, 0.1667, 0.4603], ["C", 0.3333, 0.5, 0.4603], ["C", 0.5, 0.8333, 0.4603], ["C", 0.5, 0.3333, 0.4603], ["C", 0.6667, 0.6667, 0.4603], ["C", 0.8333, 0.0, 0.4603], ["C", 0.6667, 0.1667, 0.4603], ["C", 0.8333, 0.5, 0.4603], ["C", 0.0, 0.8333, 0.4603], ["C", 0.0, 0.3333, 0.4603], ["Si", 0.1667, 0.6667, 0.4204], ["Si", 0.3333, 0.0, 0.4204], ["Si", 0.1667, 0.1667, 0.4204], ["Si", 0.3333, 0.5, 0.4204], ["Si", 0.5, 0.8333, 0.4204], ["Si", 0.5, 0.3333, 0.4204], ["Si", 0.6667, 0.6667, 0.4204], ["Si", 0.8333, 0.0, 0.4204], ["Si", 0.6667, 0.1667, 0.4204], ["Si", 0.8333, 0.5, 0.4204], ["Si", 0.0, 0.8333, 0.4204], ["Si", 0.0, 0.3333, 0.4204], ["C", 1.0, 0.5, 0.4071], ["C", 0.1667, 0.8333, 0.4071], ["C", 0.0, 0.0, 0.4071], ["C", 0.1667, 0.3333, 0.4071], ["C", 0.3333, 0.6667, 0.4071], ["C", 0.3333, 0.1667, 0.4071], ["C", 0.5, 0.5, 0.4071], ["C", 0.6667, 0.8333, 0.4071], ["C", 0.5, 1.0, 0.4071], ["C", 0.6667, 0.3333, 0.4071], ["C", 0.8333, 0.6667, 0.4071], ["C", 0.8333, 0.1667, 0.4071], ["Si", 1.0, 0.5, 0.367], ["Si", 0.1667, 0.8333, 0.367], ["Si", 0.0, 0.0, 0.367], ["Si", 0.1667, 0.3333, 0.367], ["Si", 0.3333, 0.6667, 0.367], ["Si", 0.3333, 0.1667, 0.367], ["Si", 0.5, 0.5, 0.367], ["Si", 0.6667, 0.8333, 0.367], ["Si", 0.5, 1.0, 0.367], ["Si", 0.6667, 0.3333, 0.367], ["Si", 0.8333, 0.6667, 0.367], ["Si", 0.8333, 0.1667, 0.367], ["C", 0.1667, 0.6667, 0.3537], ["C", 0.3333, 0.0, 0.3537], ["C", 0.1667, 0.1667, 0.3537], ["C", 0.3333, 0.5, 0.3537], ["C", 0.5, 0.8333, 0.3537], ["C", 0.5, 0.3333, 0.3537], ["C", 0.6667, 0.6667, 0.3537], ["C", 0.8333, 0.0, 0.3537], ["C", 0.6667, 0.1667, 0.3537], ["C", 0.8333, 0.5, 0.3537], ["C", 0.0, 0.8333, 0.3537], ["C", 0.0, 0.3333, 0.3537], ["H", 0.1667, 0.6667, 0.331], ["H", 0.3333, 0.0, 0.331], ["H", 0.1667, 0.1667, 0.331], ["H", 0.3333, 0.5, 0.331], ["H", 0.5, 0.8333, 0.331], ["H", 0.5, 0.3333, 0.331], ["H", 0.6667, 0.6667, 0.331], ["H", 0.8333, 0.0, 0.331], ["H", 0.6667, 0.1667, 0.331], ["H", 0.8333, 0.5, 0.331], ["H", 0.0, 0.8333, 0.331], ["H", 0.0, 0.3333, 0.331], ["Si", 0.9984, 0.498, 0.001], ["Si", 0.1644, 0.8341, 0.0009], ["Si", 0.9998, 0.0008, 0.9998], ["Si", 0.1702, 0.3339, 0.9992], ["Si", 0.3326, 0.6702, 0.9998], ["Si", 0.3335, 0.1709, 0.0005], ["Si", 0.5005, 0.5052, 0.0003], ["Si", 0.6652, 0.8347, 0.9999], ["Si", 0.4948, 0.0006, 0.9996], ["Si", 0.6664, 0.3379, 0.0003], ["Si", 0.8371, 0.6695, 0.0002], ["Si", 0.8262, 0.167, 0.999], ["C", 0.1656, 0.6668, 0.0133], ["C", 0.3309, 0.0016, 0.0132], ["C", 0.1667, 0.168, 0.0137], ["C", 0.3334, 0.5039, 0.0131], ["C", 0.4987, 0.8359, 0.0132], ["C", 0.4997, 0.3381, 0.0135], ["C", 0.6689, 0.6691, 0.0127], ["C", 0.8311, 0.0017, 0.0127], ["C", 0.6614, 0.167, 0.0131], ["C", 0.8345, 0.5021, 0.0138], ["C", 0.0, 0.8347, 0.0138], ["C", 0.9995, 0.3315, 0.0123], ["Si", 0.1665, 0.6665, 0.0534], ["Si", 0.333, 0.0005, 0.0533], ["Si", 0.1666, 0.1669, 0.0533], ["Si", 0.3332, 0.5005, 0.0532], ["Si", 0.5, 0.8341, 0.0532], ["Si", 0.4999, 0.3343, 0.0534], ["Si", 0.6672, 0.667, 0.0532], ["Si", 0.8328, 0.0004, 0.0528], ["Si", 0.6656, 0.1663, 0.0531], ["Si", 0.8336, 0.5004, 0.0535], ["Si", 0.0, 0.8336, 0.0535], ["Si", 0.9999, 0.3325, 0.0529], ["C", 0.1667, 0.5, 0.0665], ["C", 0.3333, 0.8333, 0.0665], ["C", 0.1667, 1.0, 0.0665], ["C", 0.3333, 0.3333, 0.0665], ["C", 0.5, 0.6667, 0.0665], ["C", 0.5, 0.1667, 0.0665], ["C", 0.6667, 0.5, 0.0665], ["C", 0.8333, 0.8333, 0.0665], ["C", 0.6667, 1.0, 0.0665], ["C", 0.8333, 0.3333, 0.0665], ["C", 0.0, 0.6667, 0.0665], ["C", 0.0, 0.1667, 0.0665], ["Si", 0.1667, 0.5, 0.1066], ["Si", 0.3333, 0.8333, 0.1066], ["Si", 0.1667, 1.0, 0.1066], ["Si", 0.3333, 0.3333, 0.1066], ["Si", 0.5, 0.6667, 0.1066], ["Si", 0.5, 0.1667, 0.1066], ["Si", 0.6667, 0.5, 0.1066], ["Si", 0.8333, 0.8333, 0.1066], ["Si", 0.6667, 1.0, 0.1066], ["Si", 0.8333, 0.3333, 0.1066], ["Si", 0.0, 0.6667, 0.1066], ["Si", 0.0, 0.1667, 0.1066], ["C", 0.1667, 0.6667, 0.12], ["C", 0.3333, 0.0, 0.12], ["C", 0.1667, 0.1667, 0.12], ["C", 0.3333, 0.5, 0.12], ["C", 0.5, 0.8333, 0.12], ["C", 0.5, 0.3333, 0.12], ["C", 0.6667, 0.6667, 0.12], ["C", 0.8333, 0.0, 0.12], ["C", 0.6667, 0.1667, 0.12], ["C", 0.8333, 0.5, 0.12], ["C", 0.0, 0.8333, 0.12], ["C", 0.0, 0.3333, 0.12], ["Si", 0.1667, 0.6667, 0.16], ["Si", 0.3333, 0.0, 0.16], ["Si", 0.1667, 0.1667, 0.16], ["Si", 0.3333, 0.5, 0.16], ["Si", 0.5, 0.8333, 0.16], ["Si", 0.5, 0.3333, 0.16], ["Si", 0.6667, 0.6667, 0.16], ["Si", 0.8333, 0.0, 0.16], ["Si", 0.6667, 0.1667, 0.16], ["Si", 0.8333, 0.5, 0.16], ["Si", 0.0, 0.8333, 0.16], ["Si", 0.0, 0.3333, 0.16], ["C", 1.0, 0.5, 0.1732], ["C", 0.1667, 0.8333, 0.1732], ["C", 0.0, 0.0, 0.1732], ["C", 0.1667, 0.3333, 0.1732], ["C", 0.3333, 0.6667, 0.1732], ["C", 0.3333, 0.1667, 0.1732], ["C", 0.5, 0.5, 0.1732], ["C", 0.6667, 0.8333, 0.1732], ["C", 0.5, 1.0, 0.1732], ["C", 0.6667, 0.3333, 0.1732], ["C", 0.8333, 0.6667, 0.1732], ["C", 0.8333, 0.1667, 0.1732], ["Si", 1.0, 0.5, 0.2133], ["Si", 0.1667, 0.8333, 0.2133], ["Si", 0.0, 0.0, 0.2133], ["Si", 0.1667, 0.3333, 0.2133], ["Si", 0.3333, 0.6667, 0.2133], ["Si", 0.3333, 0.1667, 0.2133], ["Si", 0.5, 0.5, 0.2133], ["Si", 0.6667, 0.8333, 0.2133], ["Si", 0.5, 1.0, 0.2133], ["Si", 0.6667, 0.3333, 0.2133], ["Si", 0.8333, 0.6667, 0.2133], ["Si", 0.8333, 0.1667, 0.2133], ["C", 0.1667, 0.6667, 0.2266], ["C", 0.3333, 0.0, 0.2266], ["C", 0.1667, 0.1667, 0.2266], ["C", 0.3333, 0.5, 0.2266], ["C", 0.5, 0.8333, 0.2266], ["C", 0.5, 0.3333, 0.2266], ["C", 0.6667, 0.6667, 0.2266], ["C", 0.8333, 0.0, 0.2266], ["C", 0.6667, 0.1667, 0.2266], ["C", 0.8333, 0.5, 0.2266], ["C", 0.0, 0.8333, 0.2266], ["C", 0.0, 0.3333, 0.2266], ["H", 0.1667, 0.6667, 0.2493], ["H", 0.3333, 0.0, 0.2493], ["H", 0.1667, 0.1667, 0.2493], ["H", 0.3333, 0.5, 0.2493], ["H", 0.5, 0.8333, 0.2493], ["H", 0.5, 0.3333, 0.2493], ["H", 0.6667, 0.6667, 0.2493], ["H", 0.8333, 0.0, 0.2493], ["H", 0.6667, 0.1667, 0.2493], ["H", 0.8333, 0.5, 0.2493], ["H", 0.0, 0.8333, 0.2493], ["H", 0.0, 0.3333, 0.2493], ["O", 0.4432, 0.8052, 0.9182], ["Ta", 0.0197, 0.4892, 0.819], ["O", 0.4835, 0.4993, 0.7313], ["O", 0.0914, 0.8482, 0.876], ["O", 0.6426, 0.8146, 0.9655], ["O", 0.6106, 0.7466, 0.8038], ["O", 0.2456, 0.9043, 0.7724], ["O", 0.3266, 0.681, 0.6131], ["O", 0.0003, 0.9974, 0.9662], ["O", 0.8121, 0.395, 0.7924], ["O", 0.4678, 0.5699, 0.8527], ["Ta", 0.5027, 0.6856, 0.9379], ["O", 0.3734, 0.5075, 0.9182], ["Ta", 0.4754, 0.0267, 0.7504], ["O", 0.5106, 0.3386, 0.9157], ["O", 0.5815, 0.7113, 0.6925], ["Ta", 0.2763, 0.0199, 0.8711], ["O", 0.6646, 0.1751, 0.7477], ["O", 0.0723, 0.4563, 0.7849], ["O", 0.877, 0.5015, 0.669], ["O", 0.4924, 0.5164, 0.9649], ["O", 0.2108, 0.2278, 0.9145], ["Ta", 0.8024, 0.8802, 0.7847], ["O", 0.9873, 0.1678, 0.7149], ["O", 0.4904, 0.9856, 0.6154], ["O", 0.1996, 0.523, 0.8367], ["O", 0.2422, 0.6248, 0.6649], ["Ta", 0.6592, 0.6583, 0.7201], ["O", 0.1731, 0.8393, 0.6149], ["O", 0.8129, 0.018, 0.6662], ["Nd", 0.6375, 0.2015, 0.9311], ["O", 0.6488, 0.7347, 0.9104], ["O", 0.8365, 0.0634, 0.7828], ["O", 0.175, 0.9644, 0.8302], ["O", 0.1402, 0.7038, 0.9195], ["O", 0.162, 0.3265, 0.6134], ["O", 0.6859, 0.1816, 0.6587], ["O", 0.0754, 0.5933, 0.7151], ["O", 0.9932, 0.4978, 0.9655], ["O", 0.3231, 0.1744, 0.616], ["Nd", 0.3233, 0.6346, 0.7097], ["O", 0.8744, 0.7014, 0.6158], ["O", 0.8053, 0.7355, 0.8653], ["O", 0.9784, 0.9133, 0.7654], ["O", 0.1881, 0.3315, 0.9649], ["Nd", 0.6639, 0.4683, 0.8735], ["O", 0.3817, 0.7803, 0.8123], ["O", 0.6642, 0.8656, 0.6161], ["O", 0.3475, 0.1887, 0.9659], ["O", 0.5135, 0.3508, 0.7719], ["Ta", 0.3635, 0.3313, 0.9386], ["Ta", 0.1549, 0.9766, 0.7469], ["O", 0.3538, 0.4651, 0.7946], ["Ta", 0.8445, 0.3573, 0.6428], ["Ta", 0.6124, 0.294, 0.7959], ["O", 0.9965, 0.2893, 0.8899], ["Ta", 0.3399, 0.3762, 0.7589], ["O", 0.9095, 0.3031, 0.8368], ["O", 0.893, 0.5623, 0.8442], ["O", 0.3601, 0.0767, 0.7296], ["O", 0.8914, 0.8299, 0.8151], ["Ta", 0.304, 0.3219, 0.6347], ["O", 0.832, 0.5046, 0.9142], ["O", 0.2417, 0.3229, 0.671], ["Nd", 0.9773, 0.1447, 0.9352], ["O", 0.8844, 0.7648, 0.6704], ["O", 0.1645, 0.8222, 0.9659], ["O", 0.2176, 0.428, 0.7415], ["O", 0.0761, 0.859, 0.7164], ["O", 0.8129, 0.1642, 0.6151], ["O", 0.4476, 0.8541, 0.7377], ["O", 0.8572, 0.6721, 0.9653], ["O", 0.6948, 0.3489, 0.6158], ["O", 0.7848, 0.0034, 0.8529], ["Ta", 0.7804, 0.8855, 0.8847], ["O", 0.4865, 0.0756, 0.7934], ["O", 0.4759, 0.8856, 0.6639], ["O", 0.7484, 0.0456, 0.904], ["O", 0.6707, 0.3483, 0.9665], ["O", 0.3447, 0.0014, 0.9099], ["Ta", 0.9619, 0.6154, 0.9407], ["O", 0.809, 0.1682, 0.9648], ["Ta", 0.2983, 0.7831, 0.6432], ["Ta", 0.3144, 0.8518, 0.9366], ["O", 0.1362, 0.7958, 0.6646], ["O", 0.4028, 0.9859, 0.849], ["O", 0.3091, 0.2024, 0.8655], ["O", 0.5818, 0.3436, 0.8304], ["O", 0.111, 0.7155, 0.8176], ["Ta", 0.8232, 0.1875, 0.8701], ["O", 0.8034, 0.6057, 0.7169], ["O", 0.4669, 0.4806, 0.6174], ["O", 0.0874, 0.0439, 0.6629], ["O", 0.2104, 0.1773, 0.7568], ["O", 0.3402, 0.6867, 0.9646], ["Ta", 0.0076, 0.1615, 0.6768], ["O", 0.4697, 0.9904, 0.9642], ["O", 0.0013, 0.9901, 0.6133], ["O", 0.9898, 0.4822, 0.6147], ["O", 0.9787, 0.309, 0.6617], ["Nd", 0.2416, 0.3841, 0.8747], ["Ta", 0.013, 0.8595, 0.6419], ["Ta", 0.9784, 0.7682, 0.8419], ["O", 0.9544, 0.9709, 0.9001], ["Ta", 0.4246, 0.6266, 0.819], ["O", 0.7055, 0.7899, 0.7496], ["Ta", 0.9792, 0.6664, 0.6947], ["Ta", 0.3009, 0.901, 0.8126], ["O", 0.695, 0.2514, 0.8802], ["Ta", 0.6578, 0.0038, 0.6434], ["Nd", 0.9264, 0.2824, 0.752]]}, "structure_after_r2scan": {"lattice_angstrom": [[9.228, 5.328, 0.0], [-9.228, 5.328, 0.0], [0.0, 0.0, 47.223]], "sites_fractional": [["Si", 0.9997, 0.4995, 0.5797], ["Si", 0.1679, 0.8349, 0.5785], ["Si", 0.9984, 0.0005, 0.5782], ["Si", 0.163, 0.3316, 0.5785], ["Si", 0.3335, 0.6704, 0.5787], ["Si", 0.3324, 0.1654, 0.5803], ["Si", 0.494, 0.4953, 0.5829], ["Si", 0.6666, 0.8394, 0.5818], ["Si", 0.4996, 0.0002, 0.5806], ["Si", 0.6717, 0.3382, 0.5814], ["Si", 0.8422, 0.6743, 0.582], ["Si", 0.8305, 0.167, 0.5801], ["C", 0.1653, 0.6666, 0.5664], ["C", 0.3348, 0.0015, 0.5669], ["C", 0.1673, 0.1674, 0.5662], ["C", 0.3325, 0.5007, 0.5676], ["C", 0.5012, 0.8353, 0.5664], ["C", 0.5013, 0.3342, 0.5685], ["C", 0.6659, 0.667, 0.571], ["C", 0.832, 0.0017, 0.5666], ["C", 0.6652, 0.1684, 0.5673], ["C", 0.8352, 0.5048, 0.5673], ["C", 0.0023, 0.836, 0.5657], ["C", 0.9979, 0.3322, 0.5666], ["Si", 0.1659, 0.6665, 0.5267], ["Si", 0.3339, 0.0006, 0.5269], ["Si", 0.1668, 0.1665, 0.5266], ["Si", 0.3337, 0.5001, 0.5272], ["Si", 0.5008, 0.8341, 0.527], ["Si", 0.5006, 0.3336, 0.5277], ["Si", 0.6662, 0.6663, 0.5285], ["Si", 0.8325, 0.0002, 0.527], ["Si", 0.666, 0.1668, 0.5273], ["Si", 0.8336, 0.5012, 0.5274], ["Si", 0.0002, 0.8332, 0.5265], ["Si", 0.9992, 0.3326, 0.5268], ["C", 0.1667, 0.5, 0.5138], ["C", 0.3333, 0.8333, 0.5138], ["C", 0.1667, 1.0, 0.5138], ["C", 0.3333, 0.3333, 0.5138], ["C", 0.5, 0.6667, 0.5138], ["C", 0.5, 0.1667, 0.5138], ["C", 0.6667, 0.5, 0.5138], ["C", 0.8333, 0.8333, 0.5138], ["C", 0.6667, 1.0, 0.5138], ["C", 0.8333, 0.3333, 0.5138], ["C", 0.0, 0.6667, 0.5138], ["C", 0.0, 0.1667, 0.5138], ["Si", 0.1667, 0.5, 0.4737], ["Si", 0.3333, 0.8333, 0.4737], ["Si", 0.1667, 1.0, 0.4737], ["Si", 0.3333, 0.3333, 0.4737], ["Si", 0.5, 0.6667, 0.4737], ["Si", 0.5, 0.1667, 0.4737], ["Si", 0.6667, 0.5, 0.4737], ["Si", 0.8333, 0.8333, 0.4737], ["Si", 0.6667, 1.0, 0.4737], ["Si", 0.8333, 0.3333, 0.4737], ["Si", 0.0, 0.6667, 0.4737], ["Si", 0.0, 0.1667, 0.4737], ["C", 0.1667, 0.6667, 0.4603], ["C", 0.3333, 0.0, 0.4603], ["C", 0.1667, 0.1667, 0.4603], ["C", 0.3333, 0.5, 0.4603], ["C", 0.5, 0.8333, 0.4603], ["C", 0.5, 0.3333, 0.4603], ["C", 0.6667, 0.6667, 0.4603], ["C", 0.8333, 0.0, 0.4603], ["C", 0.6667, 0.1667, 0.4603], ["C", 0.8333, 0.5, 0.4603], ["C", 0.0, 0.8333, 0.4603], ["C", 0.0, 0.3333, 0.4603], ["Si", 0.1667, 0.6667, 0.4204], ["Si", 0.3333, 0.0, 0.4204], ["Si", 0.1667, 0.1667, 0.4204], ["Si", 0.3333, 0.5, 0.4204], ["Si", 0.5, 0.8333, 0.4204], ["Si", 0.5, 0.3333, 0.4204], ["Si", 0.6667, 0.6667, 0.4204], ["Si", 0.8333, 0.0, 0.4204], ["Si", 0.6667, 0.1667, 0.4204], ["Si", 0.8333, 0.5, 0.4204], ["Si", 0.0, 0.8333, 0.4204], ["Si", 0.0, 0.3333, 0.4204], ["C", 1.0, 0.5, 0.4071], ["C", 0.1667, 0.8333, 0.4071], ["C", 0.0, 0.0, 0.4071], ["C", 0.1667, 0.3333, 0.4071], ["C", 0.3333, 0.6667, 0.4071], ["C", 0.3333, 0.1667, 0.4071], ["C", 0.5, 0.5, 0.4071], ["C", 0.6667, 0.8333, 0.4071], ["C", 0.5, 1.0, 0.4071], ["C", 0.6667, 0.3333, 0.4071], ["C", 0.8333, 0.6667, 0.4071], ["C", 0.8333, 0.1667, 0.4071], ["Si", 1.0, 0.5, 0.367], ["Si", 0.1667, 0.8333, 0.367], ["Si", 0.0, 0.0, 0.367], ["Si", 0.1667, 0.3333, 0.367], ["Si", 0.3333, 0.6667, 0.367], ["Si", 0.3333, 0.1667, 0.367], ["Si", 0.5, 0.5, 0.367], ["Si", 0.6667, 0.8333, 0.367], ["Si", 0.5, 1.0, 0.367], ["Si", 0.6667, 0.3333, 0.367], ["Si", 0.8333, 0.6667, 0.367], ["Si", 0.8333, 0.1667, 0.367], ["C", 0.1667, 0.6667, 0.3537], ["C", 0.3333, 0.0, 0.3537], ["C", 0.1667, 0.1667, 0.3537], ["C", 0.3333, 0.5, 0.3537], ["C", 0.5, 0.8333, 0.3537], ["C", 0.5, 0.3333, 0.3537], ["C", 0.6667, 0.6667, 0.3537], ["C", 0.8333, 0.0, 0.3537], ["C", 0.6667, 0.1667, 0.3537], ["C", 0.8333, 0.5, 0.3537], ["C", 0.0, 0.8333, 0.3537], ["C", 0.0, 0.3333, 0.3537], ["H", 0.1667, 0.6667, 0.331], ["H", 0.3333, 0.0, 0.331], ["H", 0.1667, 0.1667, 0.331], ["H", 0.3333, 0.5, 0.331], ["H", 0.5, 0.8333, 0.331], ["H", 0.5, 0.3333, 0.331], ["H", 0.6667, 0.6667, 0.331], ["H", 0.8333, 0.0, 0.331], ["H", 0.6667, 0.1667, 0.331], ["H", 0.8333, 0.5, 0.331], ["H", 0.0, 0.8333, 0.331], ["H", 0.0, 0.3333, 0.331], ["Si", 0.9981, 0.4955, 0.0012], ["Si", 0.1647, 0.8314, 0.001], ["Si", 0.9996, 0.9966, 0.0001], ["Si", 0.1693, 0.3297, 0.9987], ["Si", 0.3324, 0.6665, 0.0002], ["Si", 0.3333, 0.1667, 0.0011], ["Si", 0.5002, 0.5007, 0.0007], ["Si", 0.6646, 0.8307, 1.0], ["Si", 0.4959, 0.9974, 1.0], ["Si", 0.6658, 0.3338, 0.0001], ["Si", 0.8369, 0.6666, 0.0002], ["Si", 0.8284, 0.1646, 0.9985], ["C", 0.1656, 0.6641, 0.0134], ["C", 0.3316, 0.9986, 0.0133], ["C", 0.1664, 0.1647, 0.0137], ["C", 0.3328, 0.5001, 0.0129], ["C", 0.4988, 0.8328, 0.0132], ["C", 0.4998, 0.3346, 0.0137], ["C", 0.6686, 0.6659, 0.0128], ["C", 0.8309, 0.9987, 0.0124], ["C", 0.6632, 0.1644, 0.0128], ["C", 0.8335, 0.4989, 0.0137], ["C", 0.0, 0.8315, 0.014], ["C", 0.9999, 0.3294, 0.0121], ["Si", 0.1665, 0.666, 0.0534], ["Si", 0.3329, 0.9998, 0.0534], ["Si", 0.1665, 0.1664, 0.0533], ["Si", 0.3328, 0.4998, 0.0531], ["Si", 0.5, 0.8336, 0.0533], ["Si", 0.5, 0.3339, 0.0534], ["Si", 0.6673, 0.6665, 0.0532], ["Si", 0.8326, 0.9999, 0.0527], ["Si", 0.6659, 0.1658, 0.0529], ["Si", 0.8333, 0.4999, 0.0534], ["Si", 0.0, 0.833, 0.0535], ["Si", 1.0, 0.332, 0.0527], ["C", 0.1667, 0.5, 0.0665], ["C", 0.3333, 0.8333, 0.0665], ["C", 0.1667, 1.0, 0.0665], ["C", 0.3333, 0.3333, 0.0665], ["C", 0.5, 0.6667, 0.0665], ["C", 0.5, 0.1667, 0.0665], ["C", 0.6667, 0.5, 0.0665], ["C", 0.8333, 0.8333, 0.0665], ["C", 0.6667, 1.0, 0.0665], ["C", 0.8333, 0.3333, 0.0665], ["C", 0.0, 0.6667, 0.0665], ["C", 0.0, 0.1667, 0.0665], ["Si", 0.1667, 0.5, 0.1066], ["Si", 0.3333, 0.8333, 0.1066], ["Si", 0.1667, 1.0, 0.1066], ["Si", 0.3333, 0.3333, 0.1066], ["Si", 0.5, 0.6667, 0.1066], ["Si", 0.5, 0.1667, 0.1066], ["Si", 0.6667, 0.5, 0.1066], ["Si", 0.8333, 0.8333, 0.1066], ["Si", 0.6667, 1.0, 0.1066], ["Si", 0.8333, 0.3333, 0.1066], ["Si", 0.0, 0.6667, 0.1066], ["Si", 0.0, 0.1667, 0.1066], ["C", 0.1667, 0.6667, 0.12], ["C", 0.3333, 0.0, 0.12], ["C", 0.1667, 0.1667, 0.12], ["C", 0.3333, 0.5, 0.12], ["C", 0.5, 0.8333, 0.12], ["C", 0.5, 0.3333, 0.12], ["C", 0.6667, 0.6667, 0.12], ["C", 0.8333, 0.0, 0.12], ["C", 0.6667, 0.1667, 0.12], ["C", 0.8333, 0.5, 0.12], ["C", 0.0, 0.8333, 0.12], ["C", 0.0, 0.3333, 0.12], ["Si", 0.1667, 0.6667, 0.16], ["Si", 0.3333, 0.0, 0.16], ["Si", 0.1667, 0.1667, 0.16], ["Si", 0.3333, 0.5, 0.16], ["Si", 0.5, 0.8333, 0.16], ["Si", 0.5, 0.3333, 0.16], ["Si", 0.6667, 0.6667, 0.16], ["Si", 0.8333, 0.0, 0.16], ["Si", 0.6667, 0.1667, 0.16], ["Si", 0.8333, 0.5, 0.16], ["Si", 0.0, 0.8333, 0.16], ["Si", 0.0, 0.3333, 0.16], ["C", 1.0, 0.5, 0.1732], ["C", 0.1667, 0.8333, 0.1732], ["C", 0.0, 0.0, 0.1732], ["C", 0.1667, 0.3333, 0.1732], ["C", 0.3333, 0.6667, 0.1732], ["C", 0.3333, 0.1667, 0.1732], ["C", 0.5, 0.5, 0.1732], ["C", 0.6667, 0.8333, 0.1732], ["C", 0.5, 1.0, 0.1732], ["C", 0.6667, 0.3333, 0.1732], ["C", 0.8333, 0.6667, 0.1732], ["C", 0.8333, 0.1667, 0.1732], ["Si", 1.0, 0.5, 0.2133], ["Si", 0.1667, 0.8333, 0.2133], ["Si", 0.0, 0.0, 0.2133], ["Si", 0.1667, 0.3333, 0.2133], ["Si", 0.3333, 0.6667, 0.2133], ["Si", 0.3333, 0.1667, 0.2133], ["Si", 0.5, 0.5, 0.2133], ["Si", 0.6667, 0.8333, 0.2133], ["Si", 0.5, 1.0, 0.2133], ["Si", 0.6667, 0.3333, 0.2133], ["Si", 0.8333, 0.6667, 0.2133], ["Si", 0.8333, 0.1667, 0.2133], ["C", 0.1667, 0.6667, 0.2266], ["C", 0.3333, 0.0, 0.2266], ["C", 0.1667, 0.1667, 0.2266], ["C", 0.3333, 0.5, 0.2266], ["C", 0.5, 0.8333, 0.2266], ["C", 0.5, 0.3333, 0.2266], ["C", 0.6667, 0.6667, 0.2266], ["C", 0.8333, 0.0, 0.2266], ["C", 0.6667, 0.1667, 0.2266], ["C", 0.8333, 0.5, 0.2266], ["C", 0.0, 0.8333, 0.2266], ["C", 0.0, 0.3333, 0.2266], ["H", 0.1667, 0.6667, 0.2493], ["H", 0.3333, 0.0, 0.2493], ["H", 0.1667, 0.1667, 0.2493], ["H", 0.3333, 0.5, 0.2493], ["H", 0.5, 0.8333, 0.2493], ["H", 0.5, 0.3333, 0.2493], ["H", 0.6667, 0.6667, 0.2493], ["H", 0.8333, 0.0, 0.2493], ["H", 0.6667, 0.1667, 0.2493], ["H", 0.8333, 0.5, 0.2493], ["H", 0.0, 0.8333, 0.2493], ["H", 0.0, 0.3333, 0.2493], ["O", 0.4475, 0.7933, 0.9182], ["Ta", 0.0265, 0.4505, 0.8196], ["O", 0.5302, 0.4594, 0.7341], ["O", 0.0962, 0.8179, 0.8776], ["O", 0.6404, 0.8069, 0.9654], ["O", 0.6175, 0.711, 0.8053], ["O", 0.258, 0.8788, 0.7735], ["O", 0.3324, 0.6869, 0.6128], ["O", 0.9985, 0.9874, 0.9666], ["O", 0.8215, 0.361, 0.7924], ["O", 0.4747, 0.526, 0.8534], ["Ta", 0.504, 0.6733, 0.9382], ["O", 0.3732, 0.4926, 0.9181], ["Ta", 0.4687, 0.9811, 0.753], ["O", 0.5143, 0.3245, 0.915], ["O", 0.5743, 0.6758, 0.6944], ["Ta", 0.2766, 0.9914, 0.8725], ["O", 0.66, 0.139, 0.7545], ["O", 0.0774, 0.4086, 0.7859], ["O", 0.8983, 0.5212, 0.6668], ["O", 0.4923, 0.5066, 0.9651], ["O", 0.2159, 0.2091, 0.9158], ["Ta", 0.8103, 0.8447, 0.787], ["O", 0.9914, 0.1789, 0.7155], ["O", 0.4937, 0.9892, 0.6156], ["O", 0.2031, 0.4785, 0.8374], ["O", 0.2384, 0.6354, 0.6631], ["Ta", 0.6717, 0.6376, 0.7208], ["O", 0.1758, 0.8405, 0.6138], ["O", 0.8269, 0.0281, 0.6657], ["Nd", 0.641, 0.1843, 0.9332], ["O", 0.6515, 0.713, 0.9118], ["O", 0.8409, 0.0275, 0.7869], ["O", 0.1741, 0.9227, 0.8306], ["O", 0.1447, 0.6911, 0.9205], ["O", 0.1591, 0.3186, 0.6139], ["O", 0.6932, 0.1878, 0.6586], ["O", 0.1151, 0.6346, 0.7135], ["O", 0.9929, 0.4947, 0.9657], ["O", 0.32, 0.1638, 0.6153], ["Nd", 0.3307, 0.6195, 0.7048], ["O", 0.8835, 0.7068, 0.6159], ["O", 0.8156, 0.7055, 0.8679], ["O", 0.9947, 0.8927, 0.7692], ["O", 0.1842, 0.3216, 0.9644], ["Nd", 0.6752, 0.4374, 0.874], ["O", 0.3868, 0.742, 0.8163], ["O", 0.6689, 0.8705, 0.6159], ["O", 0.3485, 0.1803, 0.9664], ["O", 0.5077, 0.2982, 0.7761], ["Ta", 0.371, 0.3209, 0.9388], ["Ta", 0.1662, 0.962, 0.7482], ["O", 0.3655, 0.4387, 0.7937], ["Ta", 0.8486, 0.3655, 0.6418], ["Ta", 0.6202, 0.2483, 0.7973], ["O", 0.0082, 0.2663, 0.8898], ["Ta", 0.3622, 0.3565, 0.7579], ["O", 0.907, 0.2665, 0.8374], ["O", 0.9009, 0.5244, 0.8464], ["O", 0.368, 0.0414, 0.7305], ["O", 0.8888, 0.7752, 0.8159], ["Ta", 0.2892, 0.3018, 0.6369], ["O", 0.8356, 0.4944, 0.9147], ["O", 0.2477, 0.3513, 0.6726], ["Nd", 0.9854, 0.1319, 0.9355], ["O", 0.9109, 0.7975, 0.6696], ["O", 0.1665, 0.8184, 0.966], ["O", 0.2729, 0.4379, 0.7386], ["O", 0.079, 0.8749, 0.7157], ["O", 0.8177, 0.1699, 0.6149], ["O", 0.4562, 0.8206, 0.7373], ["O", 0.8561, 0.6668, 0.9653], ["O", 0.6977, 0.3536, 0.6157], ["O", 0.7978, 0.9757, 0.8552], ["Ta", 0.7938, 0.8592, 0.8871], ["O", 0.4916, 0.0291, 0.7969], ["O", 0.4894, 0.8847, 0.6634], ["O", 0.7622, 0.0229, 0.906], ["O", 0.6667, 0.3386, 0.9662], ["O", 0.3525, 0.9882, 0.9108], ["Ta", 0.9631, 0.6118, 0.941], ["O", 0.8174, 0.1649, 0.9638], ["Ta", 0.3108, 0.7967, 0.6419], ["Ta", 0.3169, 0.8364, 0.9378], ["O", 0.1593, 0.8279, 0.6637], ["O", 0.403, 0.9526, 0.8511], ["O", 0.2969, 0.1676, 0.8648], ["O", 0.5975, 0.2977, 0.8326], ["O", 0.1152, 0.6746, 0.8182], ["Ta", 0.8298, 0.1595, 0.8722], ["O", 0.83, 0.6129, 0.7141], ["O", 0.4528, 0.4592, 0.6177], ["O", 0.1233, 0.0932, 0.6572], ["O", 0.2156, 0.1603, 0.7538], ["O", 0.3397, 0.6801, 0.9647], ["Ta", 0.0173, 0.1785, 0.6772], ["O", 0.4749, 0.9857, 0.9643], ["O", 0.9929, 0.9922, 0.6124], ["O", 0.9937, 0.4834, 0.614], ["O", 0.9822, 0.3185, 0.6623], ["Nd", 0.2515, 0.3559, 0.8761], ["Ta", 0.0247, 0.8733, 0.6389], ["Ta", 0.9832, 0.7285, 0.8436], ["O", 0.9656, 0.944, 0.9037], ["Ta", 0.432, 0.5895, 0.8203], ["O", 0.7176, 0.7656, 0.7513], ["Ta", 0.0072, 0.6865, 0.692], ["Ta", 0.3066, 0.8646, 0.8149], ["O", 0.7072, 0.2294, 0.8839], ["Ta", 0.6688, 0.0107, 0.6431], ["Nd", 0.9092, 0.2274, 0.7579]]}, "definitions": "The barrier for holes is the channel's valence edge less the insulator's, and that for electrons is the insulator's conduction edge less the channel's. By our own rule, the glass's valence edge passes over one filled level for every 20 anions, which in oxides usually puts it 0.2 to 0.7 eV under the highest, and with nitrogen can put it further. Its conduction edge passes over up to as many empty levels that are spread over fewer than ten atoms.", "run_times": ["r²SCAN and HSE06 on the channel's crystal in our DFT code (8 atoms): 8 s on 16 vCPUs (Intel Xeon).", "melt, quench and vibrations of the glass with PET-MAD, 6 runs (99 atoms): 1,035 to 1,217 s each on 4 vCPUs (Intel Xeon).", "r²SCAN relaxation of the glass in our DFT code, 6 runs (99 atoms): 221 to 870 s each on 16 vCPUs (AMD EPYC, Intel Xeon).", "levels of the glass in our DFT code, once with HSE06 and twice with dielectric-dependent PBE0, 6 runs (99 atoms): 238 to 509 s each on 16 vCPUs (AMD EPYC, Intel Xeon).", "melt and quench of the insulator on the channel with PET-MAD, 10 runs (279 atoms): 1,312 to 2,189 s each on 16 vCPUs (AMD EPYC).", "r²SCAN relaxation of the stack in our DFT code, 10 runs (375 atoms): 216 to 638 s each on 16 vCPUs (AMD EPYC, Intel Xeon)."]}